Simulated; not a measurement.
{"formula": "Y3Zr2Sb3", "space_group": "P6_3/mcm", "property": "Bader charges", "method": {"name": "r²SCAN+rVV10, with Bader's analysis of the density", "program": "our DFT code", "known_error": "In our tests on over 100 crystals, our DFT code's and VASP's mean charges of an element differed by 0.01 e in the median, and by about 0.3 e at most, in perchlorates, where our DFT code's match a calculation with all the electrons."}, "notes": ["A Bader charge is not an oxidation state: in a salt it's usually smaller, and in an alloy it also counts how the atoms share the space.", "Our own script averages the atoms' charges, and gives any maximum of the density on a bond between two like atoms of a non-metal or metalloid to those atoms.", "Electrons between the atoms, as in an electride, count as an atom's unless the density has a maximum there.", "The values leave out spin–orbit coupling."], "values": {"mean_charges_e": {"Y": 1.28, "Zr": 0.92, "Sb": -1.88}, "mean_basin_volumes_Å3": {"Y": 20.0, "Zr": 18.4, "Sb": 34.4}}, "structure": {"cell": {"a": 8.786, "c": 5.985}, "sites": [["Y", "6g", 0.2518, 0, 0.25], ["Zr", "4d", "1/3", "2/3", 0], ["Sb", "6g", 0.6082, 0, 0.25]], "relaxed_in": "r²SCAN+rVV10", "starting_structure": "a calculated one from the Alexandria database"}, "ground_state": {"method": "r²SCAN+rVV10", "program": "our DFT code", "energy_above_hull_meV_per_atom": 31, "magnetic_order": "none"}, "run_times": {"this_property": ["Our DFT code, r²SCAN+rVV10 single point with Bader charges (16 atoms, 324 k-points): 15 s on 16 vCPUs (AMD EPYC)."]}}